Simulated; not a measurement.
{"formula": "Li2CaMgCl6", "space_group": "R3", "property": "refractive index and optical absorption", "method": {"name": "r²SCAN by independent particles, moved to HSE06's gap, without excitons, local fields, phonons or spin–orbit coupling", "program": "dft", "known_error": "In our tests on 54 crystals with direct gaps over 1.2 eV, it missed the refractive index measured below the gap by 3% on average, while Abbe numbers were about a quarter too high, and absorption near the edge was often only half the measured."}, "notes": ["The onsets rest on HSE06's gap, which is too narrow in such halides, and leave out excitons, which lower a real edge and so take back part of that error. In our tests on five, that gap lay from 1.5 eV under the measured edge of absorption to 0.3 above it.", "The remaining notes are on the crystal's structure and ground state.", "The gap of a halide in r²SCAN is typically 25 to 35% too narrow, by our tests."], "structure": {"cell": {"a": 6.478, "c": 17.856}, "sites": [["Li", "3a", 0, 0, 0], ["Li", "3a", 0, 0, 0.4962], ["Ca", "3a", 0, 0, 0.1964], ["Mg", "3a", 0, 0, 0.6923], ["Cl", "9b", 0.0107, 0.3384, 0.7633], ["Cl", "9b", 0.0204, 0.7081, 0.6023]], "relaxed_in": "r²SCAN", "starting_structure": "a calculated one from the Alexandria database"}, "values": {"refractive_index_at_long_wavelengths": 1.7, "electronic_permittivity": 2.89, "refractive_index_at_589_nm": 1.72, "birefringence_at_long_wavelengths": 0.003, "birefringence_at_589_nm": 0.003, "abbe_number": 48, "onset_of_direct_absorption_at_1_per_μm_eV": 7.13, "onset_above_band_gap_eV": 0.05, "onset_of_direct_absorption_at_10_per_μm_eV": 7.42, "direct_absorption_at_589_nm_per_μm": 0, "efficiency_of_an_ideal_solar_cell_0.5_μm_thick_by_direct_absorption_percent": 0.0}, "ground_state": {"method": "r²SCAN", "program": "dft", "energy_above_hull_meV_per_atom": 24, "magnetic_order": "none"}, "notes_on_the_results": {"notes": ["Every transition is moved up by 0.56 eV, which makes the least direct gap 7.08 eV, as in HSE06. That is also its band gap.", "The transition across r²SCAN's least direct gap, at Γ, is allowed: its Kane energy 2|p|²/m is 3.24 eV, as a mean over polarisations (0.00 across c and 9.7 along c). Another strong transition lies only 0.06 eV higher, and isn't counted.", "The polarisations' onsets lie close together: their spread, from where one reaches 1 per μm to where all do, is 0.06 eV.", "Up to 14 eV, the mean ε₂, smoothed by 0.1 eV, has peaks of 3.5 at 8.2 eV and 5.1 at 9.7 eV."]}, "run_times": {"this_property": ["HSE06 single point with band energies (10 atoms, 3×3×3 k-mesh, bands at 3 k-points): 18 s on 16 vCPUs (Intel Xeon).", "r²SCAN single point with independent-particle optics (10 atoms, 98 k-points, 87 bands, k·p interpolation between the k-points): 36 s on 4 vCPUs (Intel Xeon).", "r²SCAN single point with independent-particle optics (10 atoms, 98 k-points, 1 k-point for the optics, 35 empty bands): 13 s on 4 vCPUs (Intel Xeon).", "Together these used 8.1 vCPU-minutes."]}}